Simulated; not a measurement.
{"fragment": "Ti(N(CH3)2)3Cp", "formula": "TiC11H23N3", "abbreviations": {"Cp": "cyclopentadienyl, C5H5"}, "face": "TiN(100)", "about": "Part of a network of reactions for the thermal atomic layer deposition of TiN on itself. The slab was cut from the crystal at rev-vdW-DF2's lattice (a = 4.230 Å), and is 6.4 Å thick, with its lowest 50% of atoms held and N and Ti outermost. In rev-vdW-DF2 it had the lowest surface energy of 6 endings with the film's own formula, of 6 low-index faces that aren't polar, each in its smallest cell. In rev-vdW-DF2's tests of this slab with Cl, CO and an adatom, a finer k-mesh than the energies' moved an energy of adsorption by up to 0.03 eV (1.4%), a wider cell (where the site was the same) by 0.010 eV (0.5%), and more held layers by 0.12 eV (6.2%), where the percentages are of those energies' mean size. Its low work function can bring the program's warning of density in the vacuum, but 7.5 Å more vacuum moved the energies of NH₃, NH₂ and Br by under 0.001 eV (0.1% of their binding). Vibrations are taken on a rigid slab, so by the reduced mass the stretch of a bond to one of its N, other than H's, can be a quarter or more too low.", "method": "Plane-wave PAW DFT. rev-vdW-DF2 made the structures and vibrations, from starts that learned potentials proposed, and r²SCAN+rVV10, optB88-vdW and RPBE are single points on those structures. optB88-vdW is close kin to rev-vdW-DF2, so their agreement shows little, and RPBE has no dispersion, so it binds large fragments too weakly. A star marks what is adsorbed. Each fragment is alone in its cell on a clean face, where a film that grows is crowded and rough. Energies are electronic, with no zero-point energy unless they say so. The slab is Ti60N60, with its lowest 60 atoms held, in a cell of 1.34 nm² by 27.5 Å, with a dipole correction. Its k-mesh is 2×2 shifted for structures and 2×2 shifted for energies, which are extrapolated from a Gaussian smearing of 0.2 eV. Each energy had a search for lower electronic states. rev-vdW-DF2's also tested for a magnet, and the other methods have spin only where it found one. Free molecules and solids were relaxed in rev-vdW-DF2 too, in cells and meshes of their own, and each method has one cutoff for them and the slab. Atoms count as bonded within 1.22 times the sum of their covalent radii plus 0.1 Å, and hollows of different stacking aren't told apart. Wavenumbers are with the slab held still, so by the reduced mass the stretch of a bond to one of its atoms is too low, by up to about half where that atom is much the lighter.", "search": "The learned potential PET-MAD relaxed 112 starts, which were made by bringing the free molecule down onto the face, so a form that lies behind a barrier isn't among them. It then tried 96 changes to the lowest. Another learned potential relaxed 144 more starts. DFT relaxed 6 of the proposed structures. Its state came from none of those searches' starts, but from a second search or a saddle's descent. Its metal stayed off the slab. ", "known_errors": ["Against 9 binding energies of H, O and small molecules on Ru, Rh and Ir, derived from measurements, the mean absolute error was 0.33 eV (29% of the mean size) in rev-vdW-DF2, 0.49 (43%) in r²SCAN+rVV10, 0.33 (29%) in optB88-vdW and 0.29 (25%) in RPBE. In rev-vdW-DF2, all of them were too strong. RPBE's error is mostly that of NH₃ and two alkanes, which it binds too weakly or not at all. In rev-vdW-DF2, 7 differences between them of over 0.2 eV (0.61 on average) were 25% off, and 100% had the right sign. So rev-vdW-DF2 missed our pass mark (0.2 eV and 25%, with differences under 50% off and 85% right in sign). Trends between faces are barely tested. No measured case had a halogen, a precursor or a large ligand, or was on Mo or a compound.", "In all 26 whole reactions that were checked against tabulated enthalpies (of metal halides, carbonyls and RuO₄), all four methods put the way from the gaseous precursor to the film too far uphill, by a mean 1.6 to 1.9 eV a molecule (47% to 57% of the mean size). Their spread doesn't show this error, and how it's shared among the steps is unknown.", "A random 75 early fragments were searched again, about three times as hard and from another seed. In rev-vdW-DF2 that found a state over 0.1 eV lower (3% of a mean formation energy) in 6 of them, by at most 0.8 eV. The larger ones among them had had about 50 to 65 starts on PET-MAD, where later ones have 112."], "adsorption_energy_eV": {"reaction": "Ti(N(CH3)2)3Cp(g) → Ti(N(CH3)2)3(Cp)*", "rev-vdW-DF2": -1.11, "r²SCAN+rVV10": -1.83, "optB88-vdW": -1.47, "RPBE": 1.8, "range": "3.63 eV, 234% of their mean size (0.72 eV without RPBE)", "signs": "differ, but only by RPBE's"}, "formation_energy_eV": {"reaction": "Ti(solid) + 11 CH4(g) + 3 NH3(g) → Ti(N(CH3)2)3(Cp)* + 15 H2(g)", "rev-vdW-DF2": 8.25, "r²SCAN+rVV10": 8.84, "optB88-vdW": 7.58, "RPBE": 13.62, "range": "6.04 eV, 63% of their mean size (1.26 eV without RPBE)", "signs": "agree"}, "desorption": {"about": "Whole, by detailed balance with an ideal gas, assuming that every collision sticks with no barrier, on 15 sites a nm². It may react sooner. The adsorbate's atoms vibrate harmonically on a rigid slab, with imaginary modes and those under 50 cm⁻¹ raised to that, which understates the entropy of what is loosely bound.", "°C": [200, 300, 400], "rev-vdW-DF2_zero_point_change_on_adsorbing_eV": 0.09, "free_energy_of_adsorption_at_10_Pa_eV": {"r²SCAN+rVV10": [0.0, 0.37, 0.73], "optB88-vdW": [0.36, 0.73, 1.1]}, "log10_rate_constant_per_s": {"r²SCAN+rVV10": [3.7, 6.9, 9.1], "optB88-vdW": [7.5, 10.1, 11.8], "range": [3.8, 3.2, 2.7]}, "unbound_at_this_structure_or_too_weakly_bound_for_a_rate_in": ["rev-vdW-DF2", "RPBE"]}, "in_rev-vdW-DF2": {"bonded": "Ti to 1 Ti; N to 1 Ti (×3)", "bonds_to_the_slab_Å": {"Ti1–Ti(s)": [3.28], "N6–Ti(s)": [2.27], "N15–Ti(s)": [2.31], "N24–Ti(s)": [2.27]}, "own_bonds_Å": {"Ti1–N6": 2.28, "C2–N6": 1.47, "N6–C7": 1.47, "Ti1–N15": 2.12, "C11–N15": 1.47, "N15–C16": 1.47, "Ti1–N24": 2.28, "C20–N24": 1.47, "N24–C25": 1.47, "Ti1–C29": 2.44, "Ti1–C31": 2.44, "C29–C31": 1.42, "Ti1–C33": 2.48, "C31–C33": 1.41, "Ti1–C35": 2.48, "C33–C35": 1.41, "Ti1–C37": 2.47, "C29–C37": 1.41, "C35–C37": 1.41}, "bader_charge_e": -0.7, "bader_charges_e": {"Ti1": 1.7, "C2": 0.33, "N6": -1.13, "C7": 0.32, "C11": 0.3, "N15": -1.12, "C16": 0.3, "C20": 0.31, "N24": -1.13, "C25": 0.33, "C29": -0.14, "C31": -0.14, "C33": -0.11, "C35": -0.15, "C37": -0.11}, "work_function_eV": {"clean": 3.18, "with_it": 2.98}, "d_band_centre_of_the_bonded_atoms_when_clean_eV": 0.79, "moment_of_the_cell_μB": 0.84, "largest_move_of_a_slab_atom_Å": 0.19, "wavenumbers_cm-1": "53 60 65 79 87 110 135 159 166 171 183 188 204 210 212 219 237 250 258 261 265 278 282 288 315 328 360 361 363 372 435 443 448 477 480 510 586 592 774 790 802 835 836 880 881 894 900 904 997 998 1001 1016 1017 1031 1050 1052 1069 1070 1078 1080 1082 1088 1107 1107 1147 1167 1168 1188 1255 1344 1367 1372 1377 1381 1382 1385 1386 1403 1408 1409 1416 1421 1422 1437 1438 1440 1442 1446 1448 1474 1483 2770 2774 2800 2806 2883 2885 2898 2901 2917 2918 2923 2925 2960 2963 2964 2965 3088 3091 3131 3150 3162 3178 3182", "poses_and_their_eV_above_it_on_the_structures_mesh": [["Ti to 1 Ti; N to 1 Ti (×3)", 0.0], ["N to 1 Ti (×3)", 0.07], ["no bond to the slab", 0.22], ["no bond to the slab", 0.23], ["no bond to the slab", 0.33]], "structure_Å": "Ti1 0.00 0.00 2.90; C2 0.90 -2.95 2.75; H3 1.01 -3.11 3.84; H4 -0.17 -3.05 2.50; H5 1.41 -3.81 2.26; N6 1.44 -1.66 2.30; C7 2.84 -1.63 2.77; H8 3.40 -0.81 2.29; H9 2.94 -1.50 3.86; H10 3.36 -2.57 2.50; C11 0.46 3.04 2.63; H12 0.65 3.30 3.68; H13 -0.62 3.07 2.46; H14 0.95 3.86 2.04; N15 1.04 1.74 2.27; C16 2.46 1.86 2.62; H17 3.00 0.93 2.45; H18 2.60 2.16 3.68; H19 2.94 2.68 2.04; C20 -2.80 1.70 2.78; H21 -2.73 1.84 3.88; H22 -3.87 1.71 2.51; H23 -2.35 2.59 2.32; N24 -2.15 0.47 2.30; C25 -3.01 -0.64 2.75; H26 -4.01 -0.60 2.26; H27 -3.20 -0.63 3.83; H28 -2.57 -1.61 2.48; C29 1.06 0.42 5.06; H30 2.06 0.84 5.10; C31 -0.17 1.13 5.06; H32 -0.30 2.21 5.10; C33 -1.21 0.18 5.06; H34 -2.26 0.42 5.11; C35 -0.65 -1.11 5.02; H36 -1.19 -2.06 5.01; C37 0.76 -0.96 5.05; H38 1.49 -1.76 5.10; Ti(s) 0.79 1.34 0.01; Ti(s) 1.49 -1.58 0.04; Ti(s) -2.10 0.58 0.04"}, "run_times": ["a search for a fragment's poses with the learned potential PET-MAD (158 atoms): 1,359 s on 16 vCPUs (AMD EPYC).", "relaxations with a learned potential, and not DFT (158 atoms): 41 s on one shared H100.", "rev-vdW-DF2 relaxation of a slab, 7 runs (120 to 158 atoms): 53 to 1,392 s each on 16 vCPUs (AMD EPYC, AMD EPYC 9755, Intel Xeon).", "rev-vdW-DF2 single point on a slab, with a search for lower electronic states, 4 runs (120 to 158 atoms): 42 to 917 s each on 16 vCPUs (AMD EPYC, AMD EPYC 9755, Intel Xeon).", "r²SCAN+rVV10 single point on a slab, with a search for lower electronic states, 2 runs (120 to 158 atoms): 413 to 683 s each on 16 vCPUs (Intel Xeon, Intel Xeon 6975P-C).", "optB88-vdW single point on a slab, with a search for lower electronic states, 2 runs (120 to 158 atoms): 58 to 830 s each on 16 vCPUs (AMD EPYC, AMD EPYC 9755).", "RPBE single point on a slab, with a search for lower electronic states, 2 runs (120 to 158 atoms): 42 to 674 s each on 16 vCPUs (AMD EPYC, AMD EPYC 9755).", "rev-vdW-DF2 force constants of an adsorbate by finite differences in the DFT code, 7 runs (158 atoms): 3,034 to 6,175 s each on 16 vCPUs (AMD EPYC 9755)."]}